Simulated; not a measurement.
{"material": "amorphous SiO₂/largely crystalline HfO₂ with an oxide layer of 50% Al and 50% Na", "family": "dipole layers between amorphous silica and largely crystalline hafnia", "design": {"dopant": "Na", "codopant": "Al", "share": 50}, "added_cations_1e14_per_cm2": {"Al": 3.63, "Na": 3.63}, "method": "Learned potentials made this structure. NEP89 quenched the two films, and PET-MAD relaxed them, and then, with every mass set to 25 u, melted the middle of the stack at 5000 K, held it at 3200 K for 4.5 ps, cooled it to 1400 K in 9 ps and then to 100 K, and relaxed it. r²SCAN at 500 eV (PAW, Γ point, dipole correction) then relaxed it for up to 12 steps, towards 0.12 eV/Å. Atoms tagged 0 stayed where the potentials put them, and those tagged 2 moved as one body. The undoped stacks' and crystalline oxides' values were calculated beforehand in the DFT code, with the same PAW files. A threshold shift is the vacuum step of a blank, which is the same stack with a layer of HfO₂, less this stack's.", "check_against_measurements": "This method missed its check: for six elements, differences between mean shifts were 0.32 V off, where 0.25 was allowed and predicting no change gives 0.44. That supports a large change's direction, and not its size. The other quantities are unchecked. Measured with Al alone, in other stacks: +40 mV for each 10¹⁴/cm² (Suarez-Segovia et al., IEEE Electron Device Letters), and +0.12 V for 0.56 nm of its oxide (Zheng et al., IEEE Transactions on Electron Devices, 2022). No measured shift was compared for Na.", "limits": "There is no silicon channel, gate metal or fixed charge, and the layer was put at the interface by hand. The potentials have no explicit long-range electrostatics. PET-MAD's energies favour large dipoles more than r²SCAN's do, so it probably exaggerates differences between layers. The slab's free faces can set its gap. The melt's height is fixed by an assumed volume for each oxide, which the added thickness mostly repeats.", "note": "This is one small glass. Its step scatters from glass to glass by 0.6 to 1.2 V, depending on the layer, so only the mean of many is a prediction. A state's shares are as the DFT code divides it among the atoms, and another division would give other shares.", "zero_of_the_shifts": "The blank only adds HfO₂ to HfO₂, which should shift nothing, yet its vacuum step lies 0.26 ± 0.05 V from that of the stack with no layer, for an unknown cause. So the zero of these shifts is unsure by about that much, and those from the blank were mostly more negative than the measured ones.", "threshold_shift_of_all_cells_V": {"mean": -0.811, "standard_error": 0.077, "cells": 125, "mean_from_the_stack_with_no_layer": -0.545}, "r2SCAN": {"vacuum_step_hafnia_less_silica_eV": -0.417, "slab_gap_eV": 2.91, "highest_filled_state_shares": {"Si": 0.0, "O": 0.92, "Hf": 0.06, "Al": 0.01, "Na": 0.01}, "lowest_empty_state_shares": {"Si": 0.0, "O": 0.4, "Hf": 0.6, "Al": 0.0, "Na": 0.0}, "threshold_shift_V": -1.056, "largest_force_left_eV_per_angstrom": 0.028, "dopants": {"Al": {"effective_coordination_number": 4.13, "oxygen_bond_angstrom": 1.771, "share_of_its_oxygens_on_Si": 0.43, "share_of_its_oxygens_on_Hf": 0.71}, "Na": {"effective_coordination_number": 4.02, "oxygen_bond_angstrom": 2.393, "share_of_its_oxygens_on_Si": 0.72, "share_of_its_oxygens_on_Hf": 0.5}}, "Si_O_Si_bridges": 41, "oxygens_on_one_Si": 14, "O_O_bonds": 0}, "structure_from_the_learned_potentials": {"cell_angstrom": [10.5, 10.5, 28.0], "elements": "Si Si O O O O O Si O O Si O O O Si O O O Si O O Si Si O O O O Si O O O O Si O Si O Si O Si O O O O O Si O Si Si Si O O Si Si O O O O O O Si O O O O O Si O Si Si O Si O O O O Hf O Hf Hf Hf O O O O O O Hf Hf Hf O O O Hf Hf Hf O O O O O Hf O O O O Hf Hf O O Hf O Hf O O O Hf Hf O O O Hf Hf O O Hf O Hf Hf O Hf O Hf O O O O O O O O O O O O O O Al Na Na O O Al O Na Al O Na Al O O", "tags": "0001110101000000110010010001101100011110110111111000000001011011000101102221221221121121121221121121222211112222121212121211112221221111111122221111111111111111", "positions_angstrom": [[7.484, 8.54, 6.142], [7.099, 0.85, 6.13], [1.597, 6.34, 5.799], [6.306, 0.099, 12.154], [5.204, 4.482, 12.123], [8.521, 1.189, 11.155], [4.735, 9.194, 8.808], [1.778, 7.784, 11.13], [6.748, 2.186, 5.264], [0.466, 1.327, 11.407], [2.865, 2.581, 6.266], [6.34, 3.605, 7.374], [8.898, 7.745, 6.188], [1.711, 3.65, 5.83], [1.023, 4.974, 6.441], [5.766, 0.5, 7.03], [4.04, 5.46, 14.315], [8.776, 4.444, 12.939], [5.43, 6.338, 5.905], [4.28, 2.982, 5.626], [6.411, 2.499, 10.904], [6.027, 9.98, 8.28], [9.657, 0.68, 7.96], [0.69, 3.996, 12.181], [5.428, 6.012, 7.52], [2.886, 7.628, 7.756], [1.308, 4.886, 8.043], [5.259, 4.525, 13.758], [1.605, 6.487, 10.11], [9.919, 5.189, 6.249], [6.762, 0.203, 9.516], [10.183, 6.556, 12.557], [6.574, 5.019, 8.157], [10.076, 2.051, 8.755], [5.82, 3.424, 5.833], [4.374, 3.746, 9.726], [6.889, 0.97, 10.94], [3.394, 1.903, 16.138], [9.657, 7.519, 13.814], [6.456, 7.503, 5.475], [2.076, 2.944, 10.299], [9.884, 5.225, 10.309], [7.07, 8.876, 7.69], [2.639, 7.228, 12.327], [5.656, 3.887, 10.709], [6.54, 4.914, 9.762], [9.946, 5.017, 12.024], [4.848, 2.682, 15.951], [9.832, 1.197, 10.216], [3.097, 2.569, 7.866], [2.08, 8.963, 5.67], [1.762, 10.338, 6.5], [2.645, 7.499, 6.151], [8.332, 1.097, 7.15], [2.472, 10.2, 7.944], [7.482, 9.965, 5.33], [10.321, 6.966, 8.2], [2.738, 8.728, 10.196], [4.007, 6.961, 5.462], [0.475, 5.799, 9.205], [4.819, 4.16, 16.719], [2.395, 1.121, 5.746], [9.677, 10.281, 9.328], [3.999, 1.092, 9.996], [0.201, 0.15, 6.83], [9.241, 6.435, 7.078], [7.943, 5.784, 7.77], [1.512, 2.674, 11.779], [3.154, 8.936, 8.678], [0.478, 8.695, 11.382], [3.402, 2.42, 9.467], [5.884, 4.93, 5.177], [5.69, 4.242, 20.806], [5.692, 7.742, 20.8], [8.217, 0.749, 21.0], [0.009, 7.435, 18.729], [8.214, 7.747, 20.997], [4.433, 0.742, 22.383], [6.277, 0.892, 18.334], [9.683, 4.245, 22.395], [2.963, 7.739, 20.99], [8.93, 6.598, 14.864], [1.524, 6.085, 19.276], [0.443, 0.755, 20.802], [6.553, 5.2, 14.326], [1.057, 0.65, 17.509], [4.435, 4.24, 22.389], [0.219, 10.035, 12.921], [2.954, 0.907, 18.153], [5.723, 2.494, 22.763], [6.694, 7.569, 12.057], [0.439, 4.242, 20.812], [9.683, 7.745, 22.384], [8.303, 4.122, 18.008], [0.928, 4.236, 18.605], [3.284, 2.488, 22.818], [2.938, 9.536, 19.177], [2.435, 2.273, 13.01], [0.475, 9.497, 22.746], [1.94, 2.536, 19.189], [1.852, 9.493, 21.279], [0.441, 7.741, 20.802], [2.967, 0.745, 20.993], [3.284, 9.49, 22.804], [9.682, 5.585, 18.332], [9.976, 0.695, 18.679], [5.199, 4.222, 18.822], [6.992, 2.75, 19.109], [8.534, 6.0, 22.817], [9.687, 0.746, 22.387], [5.694, 0.752, 20.804], [1.847, 2.492, 21.292], [8.36, 4.069, 16.078], [5.723, 9.493, 22.751], [1.995, 4.684, 17.002], [7.099, 5.995, 21.289], [2.192, 1.012, 14.604], [8.215, 4.246, 21.009], [4.176, 5.942, 18.578], [3.285, 5.995, 22.815], [4.628, 8.446, 18.796], [7.102, 9.497, 21.287], [4.517, 2.194, 18.692], [8.832, 8.863, 13.244], [6.558, 8.933, 13.314], [8.221, 0.723, 17.794], [4.432, 7.74, 22.379], [1.847, 5.99, 21.291], [8.536, 9.496, 22.815], [3.528, 5.824, 16.584], [0.474, 5.997, 22.763], [7.099, 2.496, 21.294], [9.839, 2.902, 18.527], [2.842, 9.792, 15.635], [6.374, 9.45, 19.178], [4.673, 10.236, 17.494], [6.879, 5.361, 18.831], [9.782, 9.271, 19.051], [2.143, 10.169, 13.097], [6.354, 9.688, 15.266], [8.535, 2.495, 22.823], [5.723, 5.994, 22.755], [0.475, 2.492, 22.766], [2.964, 4.241, 21.006], [2.53, 7.056, 15.252], [0.256, 0.854, 14.457], [3.514, 7.081, 13.787], [7.915, 0.909, 15.542], [3.545, 5.731, 9.081], [0.938, 8.008, 17.191], [4.639, 8.402, 14.023], [8.226, 4.992, 14.582], [5.01, 3.016, 14.361], [3.92, 10.206, 11.661], [4.716, 9.226, 15.784], [4.523, 7.775, 16.886], [8.571, 7.807, 10.851], [1.635, 8.462, 15.709], [0.423, 8.444, 14.363], [6.094, 1.858, 16.503]]}, "structure_after_r2SCAN": {"cell_angstrom": [10.5, 10.5, 28.0], "elements": "Si Si O O O O O Si O O Si O O O Si O O O Si O O Si Si O O O O Si O O O O Si O Si O Si O Si O O O O O Si O Si Si Si O O Si Si O O O O O O Si O O O O O Si O Si Si O Si O O O O Hf O Hf Hf Hf O O O O O O Hf Hf Hf O O O Hf Hf Hf O O O O O Hf O O O O Hf Hf O O Hf O Hf O O O Hf Hf O O O Hf Hf O O Hf O Hf Hf O Hf O Hf O O O O O O O O O O O O O O Al Na Na O O Al O Na Al O Na Al O O", "tags": "0001110101000000110010010001101100011110110111111000000001011011000101102221221221121121121221121121222211112222121212121211112221221111111122221111111111111111", "positions_angstrom": [[7.484, 8.54, 6.142], [7.099, 0.85, 6.13], [1.597, 6.34, 5.799], [6.292, 0.107, 12.086], [5.227, 4.615, 11.955], [8.529, 1.174, 11.146], [4.735, 9.194, 8.808], [1.723, 7.798, 11.066], [6.748, 2.186, 5.264], [0.476, 1.34, 11.366], [2.865, 2.581, 6.266], [6.34, 3.605, 7.374], [8.898, 7.745, 6.188], [1.711, 3.65, 5.83], [1.023, 4.974, 6.441], [5.766, 0.5, 7.03], [4.124, 5.426, 14.13], [8.73, 4.38, 12.693], [5.43, 6.338, 5.905], [4.28, 2.982, 5.626], [6.444, 2.518, 10.89], [6.027, 9.98, 8.28], [9.657, 0.68, 7.96], [0.708, 4.011, 12.086], [5.428, 6.012, 7.52], [2.886, 7.628, 7.756], [1.308, 4.886, 8.043], [5.369, 4.546, 13.568], [1.588, 6.49, 10.066], [9.919, 5.189, 6.249], [6.805, 0.23, 9.468], [10.178, 6.513, 12.372], [6.574, 5.019, 8.157], [10.076, 2.051, 8.755], [5.82, 3.424, 5.833], [4.446, 3.753, 9.623], [6.89, 0.98, 10.897], [3.591, 1.82, 15.827], [9.697, 7.443, 13.663], [6.456, 7.503, 5.475], [2.204, 2.895, 10.366], [9.876, 5.141, 10.174], [7.07, 8.876, 7.69], [2.58, 7.209, 12.243], [5.709, 3.896, 10.627], [6.634, 4.906, 9.742], [9.94, 4.976, 11.86], [5.023, 2.597, 15.589], [9.836, 1.205, 10.203], [3.097, 2.569, 7.866], [2.08, 8.963, 5.67], [1.762, 10.338, 6.5], [2.645, 7.499, 6.151], [8.332, 1.097, 7.15], [2.472, 10.2, 7.944], [7.482, 9.965, 5.33], [10.321, 6.966, 8.2], [2.73, 8.745, 10.189], [4.007, 6.961, 5.462], [0.482, 5.787, 9.164], [4.975, 4.07, 16.361], [2.395, 1.121, 5.746], [9.673, 10.281, 9.321], [4.124, 1.093, 9.945], [0.201, 0.15, 6.83], [9.241, 6.435, 7.078], [7.943, 5.784, 7.77], [1.526, 2.66, 11.807], [3.154, 8.936, 8.678], [0.418, 8.702, 11.253], [3.474, 2.413, 9.448], [5.884, 4.93, 5.177], [5.996, 4.176, 20.358], [5.998, 7.677, 20.351], [8.523, 0.683, 20.552], [0.139, 7.366, 18.381], [8.52, 7.681, 20.549], [4.739, 0.676, 21.935], [6.545, 0.793, 17.906], [9.989, 4.179, 21.947], [3.269, 7.673, 20.542], [9.041, 6.471, 14.711], [1.741, 6.03, 18.818], [0.749, 0.689, 20.354], [6.633, 5.263, 14.159], [1.292, 0.728, 16.87], [4.741, 4.174, 21.94], [0.13, 10.031, 12.831], [3.216, 0.862, 17.792], [6.029, 2.428, 22.315], [6.706, 7.614, 11.675], [0.745, 4.176, 20.364], [9.989, 7.68, 21.936], [8.524, 4.015, 17.634], [1.125, 4.17, 18.197], [3.59, 2.422, 22.37], [3.105, 9.474, 18.762], [2.321, 2.274, 13.124], [0.781, 9.431, 22.298], [2.168, 2.451, 18.747], [2.158, 9.427, 20.831], [0.747, 7.675, 20.353], [3.273, 0.679, 20.544], [3.59, 9.424, 22.356], [9.891, 5.482, 17.934], [10.239, 0.643, 18.188], [5.435, 4.137, 18.419], [7.244, 2.656, 18.688], [8.84, 5.934, 22.368], [9.993, 0.68, 21.938], [6.0, 0.686, 20.356], [2.153, 2.426, 20.844], [8.507, 3.854, 15.715], [6.029, 9.427, 22.302], [2.163, 4.526, 16.571], [7.405, 5.929, 20.84], [1.99, 0.968, 14.703], [8.521, 4.18, 20.561], [4.384, 5.822, 18.257], [3.591, 5.929, 22.366], [4.855, 8.384, 18.448], [7.408, 9.431, 20.839], [4.769, 2.101, 18.313], [8.818, 8.752, 13.123], [6.614, 8.858, 13.066], [8.492, 0.67, 17.342], [4.738, 7.674, 21.93], [2.153, 5.924, 20.843], [8.842, 9.43, 22.367], [3.663, 5.741, 16.303], [0.78, 5.931, 22.314], [7.405, 2.43, 20.846], [10.062, 2.809, 18.167], [2.967, 9.729, 15.436], [6.652, 9.365, 18.733], [4.886, 10.167, 17.167], [7.115, 5.286, 18.39], [10.008, 9.265, 18.701], [2.02, 10.201, 13.102], [6.486, 9.596, 15.013], [8.841, 2.429, 22.374], [6.029, 5.928, 22.307], [0.781, 2.426, 22.317], [3.27, 4.175, 20.558], [2.62, 6.994, 15.044], [0.01, 0.816, 14.327], [3.584, 7.028, 13.588], [8.157, 0.947, 15.105], [3.609, 5.814, 9.227], [1.044, 8.014, 16.895], [4.7, 8.352, 13.758], [8.294, 4.911, 14.351], [5.186, 2.989, 14.016], [3.866, 10.301, 11.726], [4.843, 9.173, 15.501], [4.688, 7.702, 16.578], [8.628, 7.843, 10.596], [1.751, 8.415, 15.425], [0.454, 8.374, 14.179], [6.283, 1.775, 16.102]]}, "run_times": ["melt and quench of 2 cells with the learned potential PET-MAD, 64 runs (160 atoms): 2,497 to 6,176 s each on 4 vCPUs (AMD EPYC, Intel Xeon).", "r²SCAN relaxation, 125 runs (160 atoms): 102 to 936 s each on 16 vCPUs (AMD EPYC, Intel Xeon).", "HSE06 single point, 4 runs (160 atoms): 386 to 855 s each on 16 vCPUs (AMD EPYC, Intel Xeon)."]}